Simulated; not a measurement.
{"material": "amorphous SiO₂/largely crystalline HfO₂ with an oxide layer of 75% Zr and 25% Na", "family": "dipole layers between amorphous silica and largely crystalline hafnia", "design": {"dopant": "Zr", "codopant": "Na", "share": 25}, "added_cations_1e14_per_cm2": {"Na": 1.81, "Zr": 5.44}, "method": "Learned potentials made this structure. NEP89 quenched the two films, and PET-MAD relaxed them, and then, with every mass set to 25 u, melted the middle of the stack at 5000 K, held it at 3200 K for 4.5 ps, cooled it to 1400 K in 9 ps and then to 100 K, and relaxed it. r²SCAN at 500 eV (PAW, Γ point, dipole correction) then relaxed it for up to 12 steps, towards 0.12 eV/Å. Atoms tagged 0 stayed where the potentials put them, and those tagged 2 moved as one body. The undoped stacks' and crystalline oxides' values were calculated beforehand in the DFT code, with the same PAW files. A threshold shift is the vacuum step of a blank, which is the same stack with a layer of HfO₂, less this stack's.", "check_against_measurements": "This method missed its check: for six elements, differences between mean shifts were 0.32 V off, where 0.25 was allowed and predicting no change gives 0.44. That supports a large change's direction, and not its size. The other quantities are unchecked. No measured shift was compared for Na. No measured shift was compared for Zr.", "limits": "There is no silicon channel, gate metal or fixed charge, and the layer was put at the interface by hand. The potentials have no explicit long-range electrostatics. PET-MAD's energies favour large dipoles more than r²SCAN's do, so it probably exaggerates differences between layers. The slab's free faces can set its gap. The melt's height is fixed by an assumed volume for each oxide, which the added thickness mostly repeats.", "note": "This is one small glass. Its step scatters from glass to glass by 0.6 to 1.2 V, depending on the layer, so only the mean of many is a prediction. A state's shares are as the DFT code divides it among the atoms, and another division would give other shares.", "zero_of_the_shifts": "The blank only adds HfO₂ to HfO₂, which should shift nothing, yet its vacuum step lies 0.26 ± 0.05 V from that of the stack with no layer, for an unknown cause. So the zero of these shifts is unsure by about that much, and those from the blank were mostly more negative than the measured ones.", "threshold_shift_of_all_cells_V": {"mean": -0.462, "standard_error": 0.076, "cells": 128, "mean_from_the_stack_with_no_layer": -0.198}, "r2SCAN": {"vacuum_step_hafnia_less_silica_eV": -0.791, "slab_gap_eV": 4.274, "highest_filled_state_shares": {"Si": 0.02, "O": 0.94, "Hf": 0.01, "Zr": 0.02, "Na": 0.0}, "lowest_empty_state_shares": {"Si": 0.0, "O": 0.39, "Hf": 0.52, "Zr": 0.09, "Na": 0.0}, "threshold_shift_V": -0.06, "largest_force_left_eV_per_angstrom": 0.083, "dopants": {"Na": {"effective_coordination_number": 4.5, "oxygen_bond_angstrom": 2.412, "share_of_its_oxygens_on_Si": 0.7, "share_of_its_oxygens_on_Hf": 0.3}, "Zr": {"effective_coordination_number": 5.24, "oxygen_bond_angstrom": 2.094, "share_of_its_oxygens_on_Si": 0.32, "share_of_its_oxygens_on_Hf": 0.56}}, "Si_O_Si_bridges": 44, "oxygens_on_one_Si": 8, "O_O_bonds": 0}, "structure_from_the_learned_potentials": {"cell_angstrom": [10.5, 10.5, 29.0], "elements": "Si O Si O O O O O O Si O O O O Si Si O Si O Si O O O O Si O Si Si O O Si O O Si Si Si O O O Si O Si O O O Si Si Si Si O O O O O O O O O O O Si Si O O Si O O Si O O O O O O O Hf Hf O O Hf O O O Hf O O Hf O Hf O O Hf O Hf O O Hf Hf O O Hf O O Hf O O O O Hf Hf Hf O O O O O Hf O Hf O O O O O O O O Hf Hf O O O Hf Hf Hf O O O O O O Hf Hf O Zr O O O O O Zr Na Zr Zr Na O O Zr O O O Zr O O O", "tags": "000101000011010100011110011110011111011001010010000110010001110111100011112121111121212121212111112212112121222211122122222112111221221212221222111111111111111111111", "positions_angstrom": [[9.522, 5.212, 6.512], [1.116, 10.161, 7.722], [8.882, 2.516, 6.505], [5.247, 1.679, 10.782], [2.77, 6.05, 5.679], [6.287, 0.291, 13.282], [8.828, 3.955, 5.728], [6.67, 3.954, 9.078], [2.35, 8.626, 5.797], [1.227, 9.735, 6.132], [8.184, 5.658, 15.287], [0.524, 6.408, 12.996], [7.623, 1.512, 6.238], [4.462, 8.357, 10.102], [9.323, 7.994, 6.451], [3.276, 4.543, 9.252], [2.025, 3.406, 5.417], [4.542, 7.228, 8.962], [2.175, 1.933, 7.467], [3.709, 1.07, 10.855], [7.559, 0.024, 10.972], [0.776, 1.798, 9.668], [2.602, 2.107, 11.518], [5.944, 7.46, 8.143], [6.15, 8.318, 6.764], [8.04, 2.221, 12.062], [7.918, 4.269, 14.433], [9.908, 8.172, 9.549], [3.019, 0.538, 9.462], [8.635, 5.38, 7.879], [1.447, 2.0, 6.01], [5.208, 8.394, 12.58], [8.961, 0.104, 13.301], [5.6, 9.368, 13.834], [9.049, 3.472, 11.814], [1.365, 2.88, 10.772], [1.71, 0.561, 5.289], [4.189, 3.257, 9.402], [4.24, 9.41, 14.747], [3.375, 7.465, 6.247], [9.518, 6.581, 5.669], [7.693, 0.651, 12.496], [7.717, 8.217, 6.344], [4.177, 5.816, 9.671], [3.365, 7.484, 7.873], [2.111, 4.739, 6.393], [1.019, 7.719, 12.196], [8.258, 4.146, 8.854], [6.875, 0.624, 7.404], [3.033, 4.495, 7.688], [9.944, 7.774, 7.957], [5.114, 1.131, 16.299], [0.134, 3.026, 11.816], [5.924, 9.937, 6.856], [8.842, 2.826, 8.103], [8.272, 8.214, 9.835], [4.935, 7.755, 5.792], [0.576, 4.932, 6.891], [10.242, 9.147, 5.763], [9.996, 9.831, 9.866], [8.334, 9.863, 9.759], [5.655, 2.656, 9.47], [5.98, 1.523, 8.396], [0.395, 7.526, 10.632], [3.954, 8.654, 11.607], [8.862, 4.205, 10.366], [6.77, 8.608, 14.628], [1.67, 0.915, 8.62], [10.326, 1.927, 6.133], [8.086, 10.448, 8.249], [1.924, 4.266, 10.127], [10.309, 3.907, 18.02], [6.839, 1.103, 18.14], [7.232, 8.864, 17.612], [1.547, 4.754, 23.706], [1.572, 10.374, 18.177], [8.552, 6.199, 22.176], [9.441, 7.988, 15.443], [8.494, 8.968, 19.806], [10.29, 7.892, 19.581], [10.3, 9.312, 18.125], [1.479, 1.182, 20.043], [6.796, 2.363, 21.7], [10.377, 2.515, 19.626], [1.541, 2.31, 23.643], [6.974, 6.27, 18.013], [3.296, 3.606, 23.282], [3.045, 6.726, 17.977], [6.797, 3.613, 23.287], [1.515, 3.776, 19.927], [5.05, 10.004, 23.703], [3.334, 2.754, 19.56], [10.294, 7.606, 21.685], [3.45, 7.957, 19.584], [8.679, 1.19, 19.908], [1.505, 6.464, 20.066], [8.584, 10.387, 18.171], [4.942, 0.264, 18.165], [6.8, 10.333, 21.889], [8.553, 10.011, 23.7], [6.871, 2.593, 19.57], [3.3, 5.077, 21.891], [7.419, 3.556, 17.779], [6.853, 7.802, 19.511], [10.297, 10.332, 21.879], [5.19, 3.78, 19.41], [3.295, 2.356, 21.695], [10.22, 6.454, 18.082], [5.05, 0.947, 22.18], [10.3, 8.86, 23.269], [1.548, 0.944, 22.168], [10.289, 2.36, 21.689], [0.106, 1.409, 17.873], [5.118, 7.1, 16.394], [8.55, 6.45, 20.058], [8.548, 2.318, 23.652], [5.05, 6.195, 22.179], [3.088, 4.185, 18.057], [3.302, 8.858, 23.273], [6.81, 7.611, 21.694], [3.304, 7.604, 21.69], [3.302, 10.329, 21.882], [5.044, 4.756, 23.711], [1.837, 6.927, 15.495], [1.666, 8.965, 19.688], [1.55, 7.563, 23.638], [5.017, 1.303, 19.981], [10.269, 2.535, 16.09], [8.625, 5.072, 18.51], [8.56, 7.567, 23.651], [6.799, 5.084, 21.897], [5.236, 9.079, 19.537], [8.548, 0.951, 22.174], [1.549, 6.19, 22.172], [1.447, 5.239, 18.478], [5.043, 2.313, 23.656], [8.582, 3.759, 20.01], [5.055, 7.564, 23.649], [8.55, 4.761, 23.707], [10.299, 5.078, 21.886], [5.016, 6.526, 19.917], [6.805, 8.861, 23.279], [10.296, 3.607, 23.278], [1.551, 10.004, 23.693], [6.353, 2.677, 16.137], [3.471, 9.289, 17.848], [0.618, 9.02, 13.068], [8.773, 4.479, 13.052], [8.477, 2.983, 15.338], [6.428, 3.719, 14.317], [0.063, 6.264, 14.92], [0.313, 0.399, 11.893], [10.18, 9.902, 14.887], [4.815, 5.423, 17.887], [3.026, 0.907, 15.129], [3.177, 1.328, 18.124], [1.618, 9.678, 16.173], [7.231, 7.453, 16.091], [8.968, 0.355, 16.215], [3.659, 10.258, 11.797], [2.643, 7.775, 11.943], [3.231, 8.163, 16.079], [0.664, 1.326, 14.868], [5.143, 4.127, 16.508], [0.374, 4.368, 15.507]]}, "structure_after_r2SCAN": {"cell_angstrom": [10.5, 10.5, 29.0], "elements": "Si O Si O O O O O O Si O O O O Si Si O Si O Si O O O O Si O Si Si O O Si O O Si Si Si O O O Si O Si O O O Si Si Si Si O O O O O O O O O O O Si Si O O Si O O Si O O O O O O O Hf Hf O O Hf O O O Hf O O Hf O Hf O O Hf O Hf O O Hf Hf O O Hf O O Hf O O O O Hf Hf Hf O O O O O Hf O Hf O O O O O O O O Hf Hf O O O Hf Hf Hf O O O O O O Hf Hf O Zr O O O O O Zr Na Zr Zr Na O O Zr O O O Zr O O O", "tags": "000101000011010100011110011110011111011001010010000110010001110111100011112121111121212121212111112212112121222211122122222112111221221212221222111111111111111111111", "positions_angstrom": [[9.522, 5.212, 6.512], [1.116, 10.161, 7.722], [8.882, 2.516, 6.505], [5.27, 1.7, 10.779], [2.77, 6.05, 5.679], [6.482, 0.366, 13.221], [8.828, 3.955, 5.728], [6.67, 3.954, 9.078], [2.35, 8.626, 5.797], [1.227, 9.735, 6.132], [8.53, 5.714, 15.243], [0.698, 6.449, 12.922], [7.623, 1.512, 6.238], [4.486, 8.421, 10.028], [9.323, 7.994, 6.451], [3.306, 4.553, 9.244], [2.025, 3.406, 5.417], [4.542, 7.228, 8.962], [2.175, 1.933, 7.467], [3.74, 1.08, 10.837], [7.684, 0.143, 10.924], [0.804, 1.828, 9.663], [2.647, 2.123, 11.496], [5.944, 7.46, 8.143], [6.15, 8.318, 6.764], [8.139, 2.325, 12.042], [8.196, 4.386, 14.325], [9.981, 8.199, 9.54], [3.022, 0.536, 9.46], [8.635, 5.38, 7.879], [1.447, 2.0, 6.01], [5.424, 8.472, 12.408], [9.173, 0.188, 13.198], [5.87, 9.394, 13.686], [9.151, 3.556, 11.761], [1.423, 2.909, 10.756], [1.71, 0.561, 5.289], [4.198, 3.254, 9.377], [4.53, 9.421, 14.603], [3.375, 7.465, 6.247], [9.518, 6.581, 5.669], [7.883, 0.741, 12.449], [7.717, 8.217, 6.344], [4.209, 5.82, 9.674], [3.365, 7.484, 7.873], [2.111, 4.739, 6.393], [1.188, 7.74, 12.108], [8.258, 4.146, 8.854], [6.875, 0.624, 7.404], [3.033, 4.495, 7.688], [9.944, 7.774, 7.957], [5.481, 1.137, 16.059], [0.211, 3.066, 11.8], [5.924, 9.937, 6.856], [8.842, 2.826, 8.103], [8.358, 8.252, 9.886], [4.935, 7.755, 5.792], [0.576, 4.932, 6.891], [10.242, 9.147, 5.763], [10.076, 9.862, 9.813], [8.413, 9.896, 9.746], [5.666, 2.66, 9.466], [5.98, 1.523, 8.396], [0.542, 7.563, 10.554], [4.08, 8.698, 11.561], [8.938, 4.249, 10.31], [7.083, 8.608, 14.373], [1.67, 0.915, 8.62], [10.326, 1.927, 6.133], [8.086, 10.448, 8.249], [1.958, 4.3, 10.12], [10.694, 4.017, 17.789], [7.201, 1.237, 17.895], [7.546, 9.002, 17.398], [1.949, 4.87, 23.463], [1.955, 10.479, 17.968], [8.954, 6.315, 21.933], [9.719, 8.086, 15.323], [8.858, 9.074, 19.582], [10.67, 7.991, 19.336], [10.659, 9.449, 17.928], [1.874, 1.287, 19.806], [7.197, 2.479, 21.457], [10.774, 2.631, 19.385], [1.942, 2.426, 23.4], [7.353, 6.386, 17.804], [3.698, 3.722, 23.039], [3.422, 6.821, 17.763], [7.199, 3.729, 23.044], [1.901, 3.882, 19.7], [5.452, 10.121, 23.46], [3.732, 2.851, 19.333], [10.696, 7.722, 21.442], [3.833, 8.057, 19.363], [9.069, 1.303, 19.662], [1.882, 6.574, 19.823], [8.923, 10.49, 17.982], [5.322, 0.343, 17.937], [7.202, 10.449, 21.646], [8.955, 10.127, 23.458], [7.258, 2.718, 19.342], [3.702, 5.193, 21.648], [7.811, 3.662, 17.55], [7.226, 7.9, 19.296], [10.698, 10.448, 21.636], [5.584, 3.89, 19.213], [3.697, 2.472, 21.452], [10.618, 6.569, 17.798], [5.452, 1.064, 21.938], [10.702, 8.976, 23.026], [1.95, 1.06, 21.925], [10.691, 2.476, 21.446], [0.544, 1.533, 17.635], [5.471, 7.154, 16.199], [8.964, 6.561, 19.806], [8.95, 2.434, 23.409], [5.452, 6.312, 21.936], [3.472, 4.292, 17.858], [3.703, 8.974, 23.03], [7.212, 7.727, 21.451], [3.705, 7.72, 21.447], [3.704, 10.445, 21.639], [5.446, 4.873, 23.468], [2.149, 6.944, 15.356], [2.045, 9.064, 19.46], [1.951, 7.679, 23.395], [5.414, 1.407, 19.748], [10.59, 2.568, 15.856], [9.015, 5.173, 18.257], [8.962, 7.683, 23.408], [7.201, 5.2, 21.654], [5.612, 9.177, 19.323], [8.95, 1.068, 21.931], [1.951, 6.307, 21.929], [1.832, 5.333, 18.257], [5.445, 2.43, 23.413], [8.975, 3.88, 19.774], [5.457, 7.68, 23.406], [8.951, 4.877, 23.464], [10.701, 5.194, 21.644], [5.401, 6.629, 19.686], [7.207, 8.977, 23.036], [10.697, 3.723, 23.035], [1.953, 10.121, 23.45], [6.71, 2.697, 15.952], [3.836, 9.382, 17.632], [0.808, 9.078, 12.927], [8.939, 4.659, 12.909], [8.787, 3.041, 15.1], [6.701, 3.862, 14.205], [0.349, 6.321, 14.866], [0.458, 0.45, 11.786], [10.504, 9.964, 14.748], [5.203, 5.506, 17.666], [3.364, 0.948, 14.841], [3.574, 1.423, 17.9], [1.933, 9.723, 15.97], [7.576, 7.554, 15.913], [9.316, 0.518, 16.039], [3.716, 10.28, 11.793], [2.817, 7.762, 11.912], [3.546, 8.188, 15.928], [0.982, 1.372, 14.63], [5.482, 4.113, 16.385], [0.667, 4.399, 15.271]]}, "run_times": ["melt and quench of 2 cells with the learned potential PET-MAD, 64 runs (165 atoms): 2,110 to 6,546 s each on 4 vCPUs (AMD EPYC, Intel Xeon).", "r²SCAN relaxation, 128 runs (165 atoms): 109 to 1,124 s each on 16 vCPUs (AMD EPYC, Intel Xeon).", "HSE06 single point, 4 runs (165 atoms): 453 to 757 s each on 16 vCPUs (AMD EPYC)."]}